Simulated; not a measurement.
{"formula": "Mg6Rh2Ag", "space_group": "P-3m1", "property": "orbital make-up of the electronic states", "method": {"name": "r²SCAN, with Löwdin's projections of the states", "program": "our DFT code", "known_error": "In our tests on 61 crystals, our DFT code and VASP agreed within 0.05 eV on a centre and 1 point on a share nine times in ten, but another choice of orbitals often changes a share by 10 to 60% of itself, and typically moves a centre by 0.1 eV, or by 0.3 for an early metal's d and 0.7 for a metal's p."}, "notes": ["Our DFT code projects the states on free atoms' orbitals, made orthogonal by Löwdin's method, and our own script averages over energy, so counts and shares are approximate.", "A shell's centre is the mean energy of the middle 80% of its filled states, over all its element's atoms, and its marks are the means around their 10% and 90% points. Its count includes its share of the bonds, so a formally empty shell has one too.", "Energies are from the Fermi level, and states are counted down to −12 eV. A shell may have gaps between its marks, so its centre is a mean and needn't be a level. Weight in a distant band can pull a mark far out, and the centre too.", "Densities of states are of both spins, and are converged to about 5%, except beside narrow peaks and in dips. Those at the Fermi level are averaged over about 0.1 eV, so beside a steep edge they take in its tail."], "caution": "Some of these results are doubtful; see the notes after them.", "structure": {"cell": {"a": 4.576, "c": 8.531}, "sites": [["Mg", "2c", 0, 0, 0.3076], ["Mg", "2d", "1/3", "2/3", 0.0997], ["Mg", "2d", "1/3", "2/3", 0.4404], ["Rh", "2d", "1/3", "2/3", 0.7633], ["Ag", "1a", 0, 0, 0]], "relaxed_in": "r²SCAN", "starting_structure": "a calculated one from the Alexandria database"}, "values": {"filled_shells": {"Rh 4d": {"electrons_per_atom": 9.0, "centre_eV": -2.06, "lower_mark_eV": -3.2, "upper_mark_eV": -1.2}, "Ag 4d": {"electrons_per_atom": 9.9, "centre_eV": -5.72, "lower_mark_eV": -6.0, "upper_mark_eV": -5.0}}, "states_at_the_fermi_level_per_eV_per_atom": 0.48, "mean_states_per_eV_per_atom_in_ranges_from_the_fermi_level": {"−1.5 to 0 eV": 0.39, "−0.3 to 0 eV": 0.4, "0 to 0.3 eV": 0.42, "0 to 1.5 eV": 0.33}, "shares_at_the_fermi_level_percent": {"Rh 4d": 32, "Ag 4d": 1, "the rest": 67}, "states_at_the_fermi_level_per_eV_per_atom_of_its_element": {"Rh 4d": 0.69, "Ag 4d": 0.05}}, "ground_state": {"method": "r²SCAN", "program": "our DFT code", "energy_above_hull_meV_per_atom": 46, "magnetic_order": "none"}, "notes_on_the_results": {"notes": ["Within 1.5 eV of the Fermi level the density of states, per eV and atom and averaged over about 0.1 eV, is highest (1.21) at the lower end of that range. Within 1.5 eV of the Fermi level it is lowest (0.24) at +1.20 eV.", "The rest of the states lies in shells that aren't named, such as most elements' outer s, or in no orbital, as between the atoms. At the Fermi level it is so large that the named shells are a poor description. Most metals' empty p shells aren't projected on, so their neighbours' counts and shares take in part of that weight."]}, "run_times": {"this_property": ["Our DFT code, r²SCAN single point with density of states (9 atoms, 324 k-points, 2,312-point k-mesh for the density of states): 9 s on 16 vCPUs (AMD EPYC)."]}}